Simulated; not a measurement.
{"formula": "CeB4O6(OH)2Cl", "space_group": "Cc", "property": "dielectric response", "method": {"name": "r²SCAN+U (U = 1 eV on Ce) finite displacements for the vibrations and the Born charges, by forces and Berry phases, and HSE06 perturbation theory for the electronic permittivity, at 0 K, in its magnetic order", "program": "dft", "known_error": "In our tests of this method on magnetic insulators in which HSE06 gave a value, most of them with a U, the electronic permittivity was typically 5% from the measured one (12 crystals, whose mean errors reached 10%), and the static one typically 7% (15, many measured at room temperature, whose mean errors reached 21%), but no tested crystal was molecular or hydrogen-bonded."}, "notes": ["Perturbation theory here doesn't take r²SCAN with spin, so the electronic permittivity is HSE06's, on the same structure.", "Harmonic stretches of bonds to H lie several per cent above the real ones.", "Any group that turns in the real crystal, and would add to the static permittivity, is held here in one orientation.", "The indices and the reflectance, at normal incidence, hold well below the gap and above the vibrations, and the polarisability is by Clausius and Mossotti's relation. A single permittivity is a mean over directions, and the single index and the reflectance follow from the mean electronic permittivity. The principal indices are listed lowest first, and the birefringence is their spread.", "Tensors have x along a and y in the plane of a and b, and a Born tensor is that of the atom at its site's listed position, with a row for each direction of the field. An element's sites are numbered in the structure's order.", "The listed frequencies are harmonic, at Γ and transverse, with each degenerate set given once. Stability away from Γ wasn't calculated.", "The static permittivity is for a cell that keeps its shape, so it leaves out any part from a piezoelectric strain.", "The remaining notes are on the crystal's structure and ground state.", "In our tests on UO₂, CeO₂ and CeF₃, the gap in r²SCAN+U was about 1 to 3 eV too narrow (against the measured gaps in Chen and Kaltsoyannis, J. Phys. Chem. C 126, 11426, 2022; Lukens et al., Chemical Science, 2023; and Itoh et al., Journal of Luminescence, 2009).", "r²SCAN+U can choose the wrong magnetic order, or give one to a crystal that really has none."], "caution": "The crystal's structure or ground state is in some doubt; see the notes after the results.", "structure": {"cell": {"a": 6.514, "b": 11.227, "c": 9.753, "beta": 105.06}, "sites": [["Ce", "4a", 0, 0.2058, 0], ["H", "4a", 0.0647, -0.008, 0.1945], ["H", "4a", 0.198, 0.2072, 0.657], ["B", "4a", 0.1538, 0.0955, 0.3708], ["B", "4a", 0.3134, 0.4459, 0.9194], ["B", "4a", 0.3996, 0.2435, 0.8476], ["B", "4a", 0.4702, 0.0333, 0.9374], ["O", "4a", 0.0162, 0.0161, 0.4306], ["O", "4a", 0.1102, 0.0736, 0.2161], ["O", "4a", 0.1159, 0.2179, 0.3995], ["O", "4a", 0.1872, 0.4631, 0.4506], ["O", "4a", 0.2457, 0.3346, 0.8773], ["O", "4a", 0.3487, 0.2233, 0.6936], ["O", "4a", 0.3534, 0.1352, 0.9205], ["O", "4a", 0.3786, 0.0748, 0.442], ["Cl", "4a", 0.3639, 0.3243, 0.193]], "relaxed_in": "r²SCAN+U (U = 1 eV on Ce)", "starting_structure": "a measured one from the Crystallography Open Database"}, "values": {"static_permittivity": 7.15, "electronic_permittivity": 2.83, "ionic_permittivity": 4.31, "refractive_index": 1.68, "principal_refractive_indices": [1.66, 1.691, 1.699], "birefringence": 0.039, "reflectance_below_the_gap": 0.065, "electronic_polarisability_Å3_per_formula_unit": 15.6, "static_permittivity_tensor": [[7.78, 0, 0.03], [0, 6.82, 0], [0.03, 0, 6.83]], "electronic_permittivity_tensor": [[2.88, 0, 0.04], [0, 2.86, 0], [0.04, 0, 2.77]], "born_charges_e": [{"site": "Ce", "mean": 4.13, "tensor": [[3.98, 0.09, -0.01], [-0.05, 4.05, -0.01], [0.09, 0.04, 4.38]]}, {"site": "H1", "mean": 0.51, "tensor": [[0.46, 0.22, 0.02], [0.21, 0.72, 0.11], [0.01, 0.02, 0.35]]}, {"site": "H2", "mean": 0.52, "tensor": [[0.79, 0.11, 0.04], [0.07, 0.35, 0.03], [-0.05, 0, 0.41]]}, {"site": "B1", "mean": 2.46, "tensor": [[2.65, 0.25, 0.11], [0.01, 2.29, -0.06], [-0.05, 0.14, 2.43]]}, {"site": "B2", "mean": 2.2, "tensor": [[2.52, -0.16, -0.11], [0.12, 2.87, 0.37], [-0.16, 0.11, 1.2]]}, {"site": "B3", "mean": 2.52, "tensor": [[2.45, 0.14, -0.03], [0.13, 2.56, -0.04], [-0.14, 0.26, 2.55]]}, {"site": "B4", "mean": 2.31, "tensor": [[3.06, 0.02, 0.22], [-0.17, 3.11, -0.21], [0.28, -0.14, 0.77]]}, {"site": "O1", "mean": -1.76, "tensor": [[-2.25, -0.19, 0.2], [-0.11, -1.93, 0.33], [0.34, 0.2, -1.1]]}, {"site": "O2", "mean": -1.45, "tensor": [[-0.92, -0.18, -0.05], [-0.07, -1.33, 0.09], [0.05, 0.15, -2.11]]}, {"site": "O3", "mean": -1.78, "tensor": [[-2.21, 0.13, -0.35], [0.21, -1.87, -0.09], [-0.26, -0.1, -1.25]]}, {"site": "O4", "mean": -1.69, "tensor": [[-2.7, -0.38, -0.03], [-0.36, -1.71, 0.13], [-0.08, 0.08, -0.67]]}, {"site": "O5", "mean": -1.74, "tensor": [[-1.67, 0.01, 0.22], [-0.04, -2.36, -0.32], [0.26, -0.37, -1.2]]}, {"site": "O6", "mean": -1.48, "tensor": [[-1.35, -0.23, 0.24], [-0.19, -0.95, 0.02], [0.32, 0, -2.16]]}, {"site": "O7", "mean": -1.78, "tensor": [[-1.67, 0.31, 0.15], [0.4, -2.62, 0.36], [0.12, 0.32, -1.04]]}, {"site": "O8", "mean": -1.74, "tensor": [[-2.01, 0.5, -0.39], [0.49, -2.27, -0.11], [-0.4, -0.09, -0.94]]}, {"site": "Cl", "mean": -1.23, "tensor": [[-1.14, -0.27, -0.23], [-0.31, -0.92, -0.07], [-0.32, -0.06, -1.64]]}], "infrared_active_frequencies_cm-1": [73, 78, 104, 112, 115, 122, 135, 144, 149, 149, 154, 155, 161, 162, 165, 179, 187, 192, 192, 210, 215, 239, 242, 261, 273, 298, 313, 360, 362, 375, 376, 399, 404, 426, 429, 440, 440, 481, 492, 510, 512, 543, 550, 581, 586, 606, 607, 616, 616, 638, 640, 657, 667, 668, 674, 725, 734, 755, 760, 806, 812, 861, 865, 884, 888, 923, 927, 950, 958, 977, 1004, 1004, 1035, 1046, 1089, 1093, 1113, 1151, 1158, 1229, 1249, 1299, 1300, 1359, 1361, 1388, 1392, 1422, 1426, 3625, 3625, 3644, 3645], "permittivity_that_each_adds": [0.0, 0.01, 0.02, 0.05, 0.17, 0.49, 0.46, 0.25, 0.6, 0.18, 0.24, 0.01, 0.08, 0.0, 0.15, 0.0, 0.04, 0.02, 0.07, 0.15, 0.01, 0.01, 0.06, 0.02, 0.01, 0.01, 0.01, 0.01, 0.0, 0.0, 0.0, 0.02, 0.0, 0.05, 0.0, 0.0, 0.0, 0.0, 0.02, 0.0, 0.01, 0.01, 0.0, 0.0, 0.0, 0.0, 0.01, 0.0, 0.02, 0.01, 0.03, 0.02, 0.04, 0.0, 0.0, 0.01, 0.0, 0.01, 0.02, 0.0, 0.01, 0.04, 0.06, 0.02, 0.01, 0.01, 0.03, 0.01, 0.06, 0.13, 0.09, 0.0, 0.08, 0.01, 0.01, 0.07, 0.0, 0.01, 0.0, 0.0, 0.01, 0.08, 0.0, 0.0, 0.0, 0.0, 0.09, 0.02, 0.01, 0.0, 0.0, 0.0, 0.0], "other_optical_frequencies_cm-1": [], "highest_polar_longitudinal_frequency_cm-1": 3652}, "ground_state": {"method": "r²SCAN+U", "program": "dft", "energy_above_hull_meV_per_atom": 0, "magnetic_order": "ferromagnetic", "kind_of_order_is_decided_in_this_method": false}, "notes_on_the_results": {"notes": ["Of the 4.31 that the ions add to the mean permittivity, 0.60 comes from the vibration at 149 cm⁻¹ (kinetic energy 49% O and 39% Ce), 0.49 from that at 122 cm⁻¹ (47% O, 30% Ce and 15% Cl) and 0.46 from that at 135 cm⁻¹ (47% O, 33% Ce and 12% B). The lowest vibration that adds 0.1 or more is at 115 cm⁻¹ (43% Cl, 34% O and 15% Ce), and adds 0.17. The polar vibrations' mean frequency, weighted by what each adds and taken over inverse squares, is 169 cm⁻¹.", "The lowest optical vibration's kinetic energy is 42% O, 33% Ce, 15% B and 11% Cl, and the highest one's 94% H.", "For comparison, the crystal was relaxed again and calculated wholly in PBEsol, with a U of 4 eV on Ce. Its volume there is 1.0% smaller. Its gap on the k-mesh is then 4.00 eV. That gives a mean electronic permittivity of 3.11 and a static one of 7.49, with the lowest vibration at 72 cm⁻¹. That relaxation, and any run in PBEsol with phonons or Berry phases, count in this record's times, but not in its values.", "The remaining notes are on the crystal's structure and ground state.", "The magnetic order is undecided, since the lowest states are too close to rank with confidence."]}, "run_times": {"this_property": ["r²SCAN+U finite-difference Γ-point phonons with their ground state (32 atoms, 45 k-points, spin-polarised): 2.6 h on 16 vCPUs (Intel Xeon).", "r²SCAN+U single point with Berry-phase polarisation, 97 runs (32 atoms, 75 k-points, spin-polarised): 3.8 to 10 min each on 16 vCPUs, summing to 10 h.", "HSE06 single point (32 atoms, 12 k-points, spin-polarised): 16 min on 16 vCPUs (Intel Xeon).", "HSE06 DFPT permittivity and Born charges with their ground state (32 atoms, 12 k-points, spin-polarised): 34 min on 32 vCPUs (Intel Xeon).", "PBEsol+U single point, 2 runs (32 atoms, 24 k-points, spin-polarised): 44 s to 5.5 min each on 4 vCPUs (AMD EPYC).", "PBEsol+U single point (32 atoms, 135 k-points, spin-polarised): 75 s on 16 vCPUs (AMD EPYC).", "PBEsol+U search for the lowest filling of the orbitals (32 atoms, 12 k-points, spin-polarised, light settings): 2.0 min on 4 vCPUs (AMD EPYC).", "PBEsol+U relaxation (32 atoms, 24 k-points, spin-polarised, 9 steps): 1.9 min on 16 vCPUs (AMD EPYC).", "PBEsol+U single point with band energies, 2 runs (32 atoms, 135 k-points, spin-polarised): 57 s (bands at 30 k-points) and 77 s (bands at 87 k-points) on 16 vCPUs (AMD EPYC).", "PBEsol+U DFPT Γ-point phonons, permittivity and Born charges with their ground state (32 atoms, 24 k-points, 64-point k-mesh for the field's response in a reduced basis, spin-polarised): 48 min on 16 vCPUs (Intel Xeon).", "Together these used 240 vCPU-hours."]}}